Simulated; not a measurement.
{"formula": "CrFe2Ni2", "space_group": "P-1", "property": "magnetocrystalline anisotropy and orbital moments", "method": {"name": "r²SCAN with spin–orbit coupling, in the projected form, by second variation, summed by tetrahedra, without the spins' canting", "program": "dft", "known_error": "On 20 ferromagnetic metals in our tests, given their measured structures and orders, it had the measured easy direction for 16 and the anisotropy constant within a factor of two for 10, but another order can reverse its sign. r²SCAN has no unique form for spins that can tilt. On 60 random magnets with small cells, in the DFT code but with smearing, older PAW data and coarser k-meshes, the spin–orbit part in its multicollinear form, which we trust less, differed from the projected form's by a median of 21%, and had the other sign for 6."}, "notes": ["The anisotropy field is 2K/M, the magnetic hardness is √(K/μ₀M²), and the bound on the energy product is for a coercivity as large as that field.", "The anisotropy is for 0 K, and includes the dipolar energy. We haven't tested the orbital moments against measurements.", "The remaining notes are on the crystal's structure and ground state.", "r²SCAN puts the magnetic metals Cr, Fe and Co too low in energy beside many of their compounds, so one that has been made can seem unstable, most of all where that element is among its competing phases.", "r²SCAN can give a metal moments that are too large, or that the real one lacks, and can choose the wrong order."], "values": {"anisotropy_constant_MJ_per_m3": 0.3, "anisotropy_energy_meV_per_magnetic_atom": 0.028, "easy_axis": "[1 0.61 0.82]", "hard_axis": "[0.91 1 −0.49]", "direction_is_clear_of_the_k_point_error": true, "anisotropy_field_T": 1.0, "magnetic_hardness_parameter": 0.85, "bound_on_the_energy_product_kJ_per_m3": 105, "spin_magnetisation_T": 0.73, "orbital_moments_μB": {"spins along [1 0.61 0.82]": {"Cr": -0.012, "Fe1": 0.054, "Fe2": 0.054, "Ni1": 0.041, "Ni2": 0.044}, "spins along [−0.62 1 0.28]": {"Cr": -0.008, "Fe1": 0.054, "Fe2": 0.052, "Ni1": 0.035, "Ni2": 0.044}}}, "structure": {"cell": {"a": 4.411, "b": 4.399, "c": 6.695, "alpha": 108.76, "beta": 102.15, "gamma": 99.68}, "sites": [["Cr", "2i", 0.2484, 0.5033, 0.2503], ["Fe", "2i", 0.0578, 0.1028, 0.8537], ["Fe", "2i", 0.1639, 0.3032, 0.5554], ["Ni", "2i", 0.3549, 0.708, 0.9511], ["Ni", "2i", 0.4442, 0.9011, 0.6521]], "relaxed_in": "r²SCAN", "starting_structure": "a calculated one from the Alexandria database"}, "ground_state": {"method": "r²SCAN", "program": "dft", "energy_above_hull_meV_per_atom": 140, "magnetic_order": "ferrimagnetic"}, "notes_on_the_results": {"notes": ["In the calculated order, spins are opposed in all of the Cr–Fe2 pairs at 2.50 Å and in none of the Fe1–Fe1 pairs at 2.51 Å. An element's sites are numbered as they come in the structure. The real crystal's pattern can be another.", "Spin–orbit coupling is added to the collinear state by second variation. In r²SCAN the spin moments within atomic spheres are Cr −2.78, Fe1 2.91, Fe2 2.90, Ni1 0.50, Ni2 0.59 μB. The magnetic atoms are taken to be those of Cr, Fe1, Fe2 and Ni2.", "The easiest direction is [1 0.61 0.82]. Spins along [−0.62 1 0.28] cost 0.0275 meV per magnetic atom more, and along [0.91 1 −0.49], the hardest, 0.0498. The barrier between the first two is K = 0.303 MJ/m³, to within about 0.015 from the k-points and how they are summed.", "In meV per magnetic atom, the energy along [−0.62 1 0.28] less that along [1 0.61 0.82] is made of +0.0179 from spin–orbit coupling in second variation with smearing, +0.0028 from removing the smearing and +0.0068 from the dipolar fields between the atoms (without a sample's shape). Half the change in each element's spin–orbit energy is Cr +0.0089, Fe −0.0062, Ni +0.0152. That splits what two elements cause together equally between them, and would add up to the first part if second order were exact.", "Orbital moments are means over a site's atoms, projected on orthogonalised (Löwdin) atomic orbitals, in second variation, and positive where parallel to the atom's spin.", "The dipolar part is summed over the spin density of the run without spin–orbit coupling. It leaves out each atom's field on itself, taking an atom to be all the points that lie nearest to it. With touching spheres as the atoms, it would be +0.0064 meV per magnetic atom, in place of +0.0068.", "In its projected form, r²SCAN sees the spin density only along the direction that is being tested, so a tilt of the spins away from that direction has no exchange field. Symmetry lets the spins cant when they lie along some of these directions. The projected form leaves out the energy of that canting, which can exceed the whole anisotropy, and reverse its sign.", "The finest k-mesh has 3,240 points. The directions' energies are summed on it by tetrahedra, which have no smearing but converge more slowly with the k-mesh. The density, the spin and orbital moments and the elements' shares have a Gaussian smearing of 0.1 eV. The PAW data and the cutoff, of 561 eV, are the defaults of the DFT code."]}, "run_times": {"this_property": ["r²SCAN single point (10 atoms, 405 k-points, spin-polarised): 49 s on 8 vCPUs (Intel Xeon).", "NumPy and SciPy, dipolar sum over the spin density: 4 s on 8 vCPUs (Intel Xeon).", "r²SCAN single point with force-theorem magnetic anisotropy, continued from the converged state (10 atoms, 405 k-points, 3,240-point k-mesh for the non-self-consistent bands, spin-polarised): 12 min on 8 vCPUs (Intel Xeon).", "Together these used 1.7 vCPU-hours."]}}